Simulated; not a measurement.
{"formula": "TlPbVBr6", "space_group": "P312", "property": "relaxed structure and formation energy", "method": {"name": "r²SCAN+U+rVV10 (U = 1 eV on V)", "program": "dft", "known_error": "On oxides and halides with a U in our tests, it missed measured formation enthalpies by 0.03 eV per atom and volumes by 2% on average. Its competing phases and elements may have used any of our builds. Put on one zero, their energies agreed within 0.13 meV per atom in nine of ten, but about one magnetic run in fifty ended in another state."}, "notes": ["A learned potential took the relaxation's first steps, and DFT finished it. No distortion of lower symmetry was looked for, except any that an order of spins or orbitals brings, so the crystal may be unstable against one.", "The values with spin–orbit coupling rest on a further run, with no atom moved and the spins started along c. All the others leave it out. In our tests on four compounds of Pb, formation energies lay 0.12 eV per atom below measured enthalpies on average without the coupling, and 0.03 below with it.", "The hull is built from a list of measured and predicted phases of these elements, in the same method. Most of those were relaxed by a learned potential and then loosely by DFT, which in a few left the potential's cell as it was.", "The energies of the metals with a U, and of O₂, F₂ and Cl₂, each have a shift that is fitted to measured formation enthalpies.", "The formation energy is relative to hcp Tl, fcc Pb, V's fitted energy and solid Br₂.", "Our list of phases has no other structure of this formula, so none was compared.", "In our tests on five chlorides and bromides, the gap in r²SCAN with a U was up to 1.5 eV too narrow.", "r²SCAN+U+rVV10 can choose the wrong magnetic order, or give one to a crystal that really has none."], "caution": "Some of these results are doubtful; see the notes after them.", "values": {"formation_energy_eV_per_atom": -0.978, "energy_above_hull_meV_per_atom": 63, "band_gap_eV": 0.99, "gap_is_direct": false, "least_direct_gap_eV": 1.02, "density_g_per_cm3": 5.07, "volume_Å3_per_atom": 34.29, "magnetic_order": "ferromagnetic", "kind_of_order_is_decided_in_this_method": false, "net_moment_μB_per_formula_unit": 2.0, "formation_energy_with_spin_orbit_eV_per_atom": -0.926, "band_gap_with_spin_orbit_eV": 0.91, "dimensions_of_bonding": 3, "is_polar": false, "nearest_neighbours_Å": {"V–Br": 2.56, "Pb–Br": 3.0, "Tl–Br": 3.25}, "neighbours": {"Tl": "6 Br at 3.25 Å [TlBr₆ octahedron, angles 81 to 96°]", "Pb": "6 Br at 3.00 Å [PbBr₆ octahedron, angles 74 to 97°]", "V": "6 Br at 2.56 Å [VBr₆ octahedron]", "Br": "1 V at 2.56 Å, 1 Pb at 3.00 Å and 1 Tl at 3.25 Å"}, "lowest_mixture_of_other_formulas": [{"formula": "TlPb2Br5", "space_group": "P2_1/c", "share_of_atoms": 0.444, "formation_energy_eV_per_atom": -1.051, "structure_is_from": "the Materials Project"}, {"formula": "VBr3", "space_group": "P-1", "share_of_atoms": 0.296, "formation_energy_eV_per_atom": -1.048, "structure_is_by_analogy": true}, {"formula": "Tl3V2Br9", "space_group": "P6_3/mmc", "share_of_atoms": 0.259, "formation_energy_eV_per_atom": -1.018, "structure_is_by_analogy": true}], "energy_above_that_mixture_meV_per_atom": 63}, "structure": {"cell": {"a": 7.319, "c": 6.652}, "sites": [["Tl", "1a", 0, 0, 0], ["Pb", "1d", "1/3", "2/3", 0.5], ["V", "1f", "2/3", "1/3", 0.5], ["Br", "6l", 0.3883, 0.0457, 0.7268]], "relaxed_in": "r²SCAN+U+rVV10 (U = 1 eV on V)", "before_relaxation": {"source": "a calculated one from the Alexandria database", "space_group": "P312", "cell": {"a": 7.388, "c": 6.937}, "sites": [["Tl", "1a", 0, 0, 0], ["Pb", "1d", "1/3", "2/3", 0.5], ["V", "1f", "2/3", "1/3", 0.5], ["Br", "6l", 0.3912, 0.047, 0.7181]]}}, "notes_on_the_results": {"notes": ["Through its 6 Br, Tl shares corners with 6 Pb and 6 V. Through its 6 Br, Pb shares edges with 3 V, and corners with 6 Tl. Through its 6 Br, V shares edges with 3 Pb, and corners with 6 Tl.", "The magnetic order is undecided, since the lowest states are too close to rank with confidence.", "The gap depends on the order: in r²SCAN+U+rVV10 and on the same k-points, another state, with opposed spins and no net moment, has a gap that is 0.13 eV wider.", "Occupations of the d shells' natural orbitals, out of 1 for each spin, with U = 1 eV on V: V, majority 0.99 × 2, 0.31 × 2, 0.16 and minority 0.23 × 2, 0.09, 0.06 × 2.", "The electrons with a U may settle in several states, and this is the lowest that a search found in this cell.", "The band gap is indirect, from a point near k = (0.33, 0.33, 0.14) to a point near k = (0.67, −0.33, 0.05). At their nearest, the two edges' k-points lie 0.18 Å⁻¹ apart. Both edges of the gap belong to the majority spin. The least direct gap within one spin lies at M. Here k is in the reciprocal axes of the conventional cell.", "Spin–orbit coupling changes the gap by at most a third, and on average narrows the direct gaps by under a third of the least one, so the bands are taken not to be inverted by it."]}, "run_times": {"relaxation_and_ground_state": ["The learned potential PET-OMat, first guess at the structure, which DFT may not use (9 atoms): 9 s on 4 vCPUs (Intel Xeon).", "r²SCAN+U+rVV10 single point, 6 runs (9 atoms): from 15 s (4×4×4 k-mesh, light settings) to 31 s (4×4×4 k-mesh, spin-polarised) on 4 vCPUs (Intel Xeon), summing to 2.1 min.", "r²SCAN+U+rVV10 single point, 4 runs (spin-polarised, light settings): from 8 s (18 atoms, 32 k-points) to 24 s (36 atoms, 16 k-points) on 16 vCPUs, summing to 64 s.", "r²SCAN+U+rVV10 search for the lowest filling of the orbitals, 2 runs (9 atoms, 12 k-points, spin-polarised, light settings): 20 to 84 s each on 4 vCPUs (Intel Xeon).", "r²SCAN+U+rVV10 relaxation, 5 runs (spin-polarised): from 10 s (9 atoms, 192 k-points, 2 steps) to 2.6 min (36 atoms, 48 k-points, 2 steps) on 16 vCPUs, summing to 4.1 min.", "r²SCAN+U+rVV10 single point with band energies, 2 runs (9 atoms, 192 k-points, spin-polarised): 17 s (bands at 21 k-points) and 23 s (bands at 49 k-points) on 16 vCPUs (Intel Xeon).", "r²SCAN+U+rVV10 single point with band energies (9 atoms, 3×3×3 k-mesh, bands at 14 k-points, spin-polarised): 29 s on 4 vCPUs (Intel Xeon).", "r²SCAN+U+rVV10+SOC single point with band energies, 2 runs (9 atoms, 3×3×3 k-mesh): 9 s (with a search for the band edges over many further k-points) and 19 s (bands at 14 k-points) on 16 vCPUs.", "Together these used 2.0 vCPU-hours."]}}